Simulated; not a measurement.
{"formula": "RbThTe2Cl", "space_group": "P2_1/m", "property": "relaxed structure and formation energy", "method": {"name": "r²SCAN+rVV10", "program": "our DFT code"}, "notes": ["The values with spin–orbit coupling rest on a further run, with no atom moved. All the others leave it out. In our tests on ThN and ThTe, the coupling raised the formation energy by 0.01 eV per atom in our DFT code, but by 0.06 and 0.03 in VASP.", "The hull is built from a list of measured and predicted phases of these elements, in the same method. Most of those were relaxed by a learned potential and then loosely by DFT, which in a few left the potential's cell as it was.", "In our tests the cohesive energies of Th to Cm missed by up to 1 eV per atom.", "A label such as Te1 counts that element's sites, in the structure's order.", "The formation energy is relative to bcc Rb, fcc Th, trigonal Te and Cl₂ molecules.", "Our list of phases has no other structure of this formula, so none was compared.", "Thorium has no stable isotope, so this crystal is radioactive.", "The gap in r²SCAN+rVV10 is typically 20 to 30% too narrow, by our tests."], "structure": {"cell": {"a": 9.281, "b": 4.558, "c": 9.836, "beta": 105.24}, "sites": [["Rb", "2e", 0.223, 0.25, 0.3095], ["Th", "2e", 0.3305, 0.25, 0.8179], ["Te", "2e", 0.6401, 0.25, 0.3832], ["Te", "2e", 0.682, 0.25, 0.9585], ["Cl", "2e", 0.0328, 0.25, 0.7393]], "relaxed_in": "r²SCAN+rVV10", "before_relaxation": {"source": "a calculated one from the Alexandria database", "space_group": "P2_1/m", "cell": {"a": 9.505, "b": 4.583, "c": 10.14, "beta": 105.55}, "sites": [["Rb", "2e", 0.23, 0.25, 0.3149], ["Th", "2e", 0.3273, 0.25, 0.8242], ["Te", "2e", 0.6457, 0.25, 0.3725], ["Te", "2e", 0.6729, 0.25, 0.9562], ["Cl", "2e", 0.0352, 0.25, 0.7572]]}}, "values": {"formation_energy_eV_per_atom": -1.746, "energy_above_hull_meV_per_atom": 29, "cohesive_energy_eV_per_atom": 4.45, "band_gap_eV": 1.97, "gap_is_direct": false, "least_direct_gap_eV": 2.13, "density_g_per_cm3": 5.03, "volume_Å3_per_atom": 40.14, "magnetic_order": "none", "formation_energy_with_spin_orbit_eV_per_atom": -1.744, "band_gap_with_spin_orbit_eV": 1.89, "least_direct_gap_with_spin_orbit_eV": 1.9, "dimensions_of_bonding": 3, "is_polar": false, "nearest_neighbours_Å": {"Th–Cl": 2.67, "Th–Te": 3.08, "Rb–Cl": 3.23}, "neighbours": {"Rb": "2 Cl at 3.23 Å (90° apart) and 5 Te (2 at 3.73, 1 at 3.75 and 2 at 3.76 Å)", "Th": "1 Cl at 2.67 Å and 5 Te (2 at 3.08 and 3 at 3.19 Å) [ThClTe₅ octahedron, angles 85 to 96°]", "Te1": "2 Th at 3.08 Å (96° apart) and 3 Rb (2 at 3.73 and 1 at 3.75 Å)", "Te2": "3 Th at 3.19 Å and 2 Rb at 3.76 Å", "Cl": "1 Th at 2.67 Å and 2 Rb at 3.23 Å"}, "lowest_mixture_of_other_formulas": [{"formula": "Rb2Th2Te5", "space_group": "Cmce", "share_of_atoms": 0.6, "formation_energy_eV_per_atom": -1.452, "structure_is_from": "Alexandria"}, {"formula": "Rb2ThCl6", "space_group": "C2/c", "share_of_atoms": 0.3, "formation_energy_eV_per_atom": -2.536, "structure_is_by_analogy": true}, {"formula": "ThTe2", "space_group": "Pnma", "share_of_atoms": 0.1, "formation_energy_eV_per_atom": -1.425, "structure_is_by_analogy": true}], "energy_above_that_mixture_meV_per_atom": 29}, "notes_on_the_results": {"notes": ["DFT reaches this structure both by itself and after a learned potential has taken the relaxation's first steps. No distortion of lower symmetry was looked for, except any that an order of spins or orbitals brings, so the crystal may be unstable against one.", "Through its 5 Te and 1 Cl, Th shares edges with 4 Th. That count leaves out Rb.", "No moments survive from a start with parallel spins.", "The band gap is indirect, from the zone-boundary point k = (0.5, 0, −0.5) to the zone-boundary point k = (0.5, 0, 0). The least direct gap lies at the zone-boundary point k = (0.5, 0, 0). Here k is in the reciprocal axes of the conventional cell."], "on_the_method": {"known_error": "On compounds with a large volume per atom in our tests, it missed measured formation enthalpies by 0.06 eV per atom and volumes by 1.7% on average. Its competing phases and elements may have used any of our builds. Put on one zero, their energies agreed within 0.13 meV per atom in nine of ten, but about one magnetic run in fifty ended in another state."}}, "run_times": {"relaxation_and_ground_state": ["The learned potential PET-MAD, first guess at the structure, which DFT may not use (10 atoms): 17 s on 4 vCPUs (Intel Xeon).", "Our DFT code, r²SCAN+rVV10 single point, 3 runs (10 atoms): from 12 s (18 k-points) to 31 s (30 k-points, spin-polarised) on 4 vCPUs (Intel Xeon), summing to 74 s.", "Our DFT code, r²SCAN+rVV10 relaxation, 3 runs (10 atoms): from 5 s (100 k-points, 2 steps) to 36 s (30 k-points, 10 steps) on 16 vCPUs, summing to 62 s.", "Our DFT code, r²SCAN+rVV10 relaxation (10 atoms, 16 k-points, 5 steps): 24 s on 4 vCPUs (Intel Xeon).", "Our DFT code, r²SCAN+rVV10 single point with band energies (10 atoms, 30 k-points, bands at 69 k-points): 7 s on 16 vCPUs (AMD EPYC).", "Our DFT code, r²SCAN+rVV10 single point with band energies (10 atoms, 30 k-points, bands at 25 k-points): 21 s on 4 vCPUs (Intel Xeon).", "Our DFT code, r²SCAN+rVV10+SOC single point with band energies (10 atoms, 18 k-points, bands at 11 k-points): 28 s on 16 vCPUs (Intel Xeon).", "Together these used 35 vCPU-minutes."]}}